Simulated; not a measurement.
{"formula": "Cs2NaNbF6", "space_group": "Fm-3m", "property": "relaxed structure and formation energy", "method": {"name": "r²SCAN", "program": "dft", "known_error": "On oxides and halides in our tests, it missed measured formation enthalpies by 0.07 eV per atom and volumes by 1% on average. Its competing phases and elements may have used any of our builds. Put on one zero, their energies agreed within 0.13 meV per atom in nine of ten, but about one magnetic run in fifty ended in another state."}, "notes": ["A learned potential took the relaxation's first steps, and DFT finished it. No distortion of lower symmetry was looked for, except any that an order of spins or orbitals brings, so the crystal may be unstable against one.", "The hull is built from a list of measured and predicted phases of these elements, in the same method. Most of those were relaxed by a learned potential and then loosely by DFT, which in a few left the potential's cell as it was.", "In our tests the cohesive energies of 22 transition metals missed by 0.4 eV per atom on average, and a compound carries its elements' errors in proportion.", "The formation energy is relative to bcc Cs, bcc Na, bcc Nb and F₂ molecules.", "Our list of phases has no other structure of this formula, so none was compared.", "Its gap is called direct or indirect in the zone of the magnetic cell, which is twice as large as the crystal's primitive cell and folds its bands.", "r²SCAN can choose the wrong magnetic order, or give one to a crystal that really has none."], "caution": "Some of these results are doubtful; see the notes after them.", "values": {"formation_energy_eV_per_atom": -3.072, "energy_above_hull_meV_per_atom": 17, "cohesive_energy_eV_per_atom": 4.49, "band_gap_eV": 0.82, "gap_is_direct": false, "least_direct_gap_eV": 0.83, "density_g_per_cm3": 4.7, "volume_Å3_per_atom": 17.53, "magnetic_order": "antiferromagnetic", "kind_of_order_is_decided_in_this_method": false, "net_moment_μB_per_formula_unit": 0.0, "dimensions_of_bonding": 3, "is_polar": false, "nearest_neighbours_Å": {"Nb–F": 2.1, "Na–F": 2.34, "Cs–F": 3.14}, "neighbours": {"Cs": "12 F at 3.14 Å [CsF₁₂ cuboctahedron]", "Na": "6 F at 2.34 Å [NaF₆ octahedron]", "Nb": "6 F at 2.10 Å [NbF₆ octahedron]", "F": "1 Nb at 2.10 Å, 1 Na at 2.34 Å and 4 Cs at 3.14 Å"}, "shortest_distances_of_other_pairs_Å": {"Cs–Na": 3.85, "Cs–Nb": 3.85}, "lowest_mixture_of_other_formulas": [{"formula": "Cs2NbF6", "space_group": "P-3m1", "share_of_atoms": 0.675, "formation_energy_eV_per_atom": -3.279, "structure_is_from": "the Materials Project"}, {"formula": "NaF", "space_group": "Fm-3m", "share_of_atoms": 0.2, "formation_energy_eV_per_atom": -2.951, "structure_is_from": "the Materials Project"}, {"formula": "CsF", "space_group": "Fm-3m", "share_of_atoms": 0.1, "formation_energy_eV_per_atom": -2.856, "structure_is_from": "the Materials Project"}, {"formula": "Nb", "share_of_atoms": 0.025}], "energy_above_that_mixture_meV_per_atom": 17}, "structure": {"cell": {"a": 8.883}, "sites": [["Cs", "8c", 0.25, 0.25, 0.25], ["Na", "4a", 0, 0, 0], ["Nb", "4b", 0.5, 0.5, 0.5], ["F", "24e", 0.2637, 0, 0]], "relaxed_in": "r²SCAN", "before_relaxation": {"source": "a calculated one from the Alexandria database", "space_group": "Fm-3m", "cell": {"a": 9.039}, "sites": [["Cs", "8c", 0.25, 0.25, 0.25], ["Na", "4a", 0, 0, 0], ["Nb", "4b", 0.5, 0.5, 0.5], ["F", "24e", 0.2648, 0, 0]]}}, "notes_on_the_results": {"notes": ["Through its 6 F, Na shares corners with 6 Nb. Through its 6 F, Nb shares corners with 6 Na. That count leaves out Cs.", "The magnetic order is undecided, since the lowest states are too close to rank with confidence.", "In its magnetic order, a distortion strains the crystal by up to 1.4% and shifts atoms by up to 0.03 Å, which is averaged out in the structure that is given. Before that averaging, Nb has 6 F (4 at 2.07 and 2 at 2.16 Å).", "Without a U, the gap in r²SCAN of a compound with moments on an open d shell can be several times too narrow."]}, "run_times": {"relaxation_and_ground_state": ["The learned potential PET-MAD, first guess at the structure, which DFT may not use (10 atoms): 12 s on 4 vCPUs (Intel Xeon).", "r²SCAN single point, 8 runs (10 atoms, spin-polarised): from 8 s (4×4×4 k-mesh, light settings) to 31 s (8×8×8 k-mesh) on 4 vCPUs (Intel Xeon), summing to 1.9 min.", "r²SCAN relaxation (10 atoms, 6×6×6 k-mesh, spin-polarised, 4 steps): 16 s on 16 vCPUs (Intel Xeon).", "r²SCAN single point, 7 runs: from 7 s (10 atoms, 5×5×5 k-mesh, light settings) to 23 s (20 atoms, 64 k-points, spin-polarised, light settings) on 4 vCPUs (Intel Xeon), summing to 1.7 min.", "r²SCAN single point, 4 runs (spin-polarised): from 5 s (20 atoms, 100 k-points) to 65 s (40 atoms, 64 k-points, light settings) on 16 vCPUs, summing to 84 s.", "r²SCAN relaxation, 3 runs (spin-polarised): from 6 s (10 atoms, 5×5×5 k-mesh, 8 steps) to 16 s (20 atoms, 64 k-points, 5 steps) on 16 vCPUs, summing to 36 s.", "r²SCAN single point with band energies, 2 runs (20 atoms, 100 k-points, spin-polarised): 10 s (bands at 21 k-points) and 30 s (bands at 62 k-points) on 16 vCPUs.", "Together these used 62 vCPU-minutes."]}}